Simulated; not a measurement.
{"formula": "Ca2Ga2O5", "space_group": "Ima2", "property": "piezoelectric response", "method": {"name": "r²SCAN, from the Berry phases and stresses of strained cells, the Born charges and the vibrations at Γ, at 0 K", "program": "dft", "known_error": "In our tests of r²SCAN on three crystals like wurtzite, d₃₃ was 2 to 20% from the measured one, and a soft crystal's coefficients, or those whose electrons' and atoms' parts largely cancel, can be much further off."}, "notes": ["The coefficients are the independent ones of one domain, in Voigt's notation, with x along a and y in the plane of a and b. e is for a held strain, and d for a free crystal.", "The remaining notes are on the crystal's structure and ground state.", "The gap in r²SCAN is typically 20 to 30% too narrow, by our tests."], "structure": {"cell": {"a": 14.581, "b": 5.57, "c": 5.351}, "sites": [["Ca", "8c", 0.1071, 0.0276, 0], ["Ga", "4a", 0, 0, 0.4884], ["Ga", "4b", 0.25, 0.5706, 0.0354], ["O", "4b", 0.25, 0.6238, 0.3855], ["O", "8c", 0.0142, 0.7458, 0.2401], ["O", "8c", 0.1411, 0.0702, 0.4581]], "relaxed_in": "r²SCAN", "starting_structure": "a calculated one from the Materials Project"}, "values": {"largest_longitudinal_e_C_per_m2": 0.91, "largest_longitudinal_d_pC_per_N": 6.1, "largest_shear_d_pC_per_N": 10.2, "size_of_hydrostatic_d_pC_per_N": 0.1, "largest_longitudinal_g_mV_m_per_N": 37.8, "largest_thickness_coupling_k2_percent": 2.2, "largest_shear_thickness_coupling_k2_percent": 4.7, "largest_clamped_film_e31f_C_per_m2": 1.04, "largest_harvesting_figure_GPa": 7.1, "e_C_per_m2": {"e15": -0.34, "e24": -0.02, "e31": -0.68, "e32": -0.32, "e33": 0.91}, "d_pC_per_N": {"d15": -4.7, "d24": -0.4, "d31": -5.9, "d32": -0.1, "d33": 6.1}, "elastic_constants_GPa": {"C11": 214, "C12": 125, "C13": 97.6, "C22": 253, "C23": 75.5, "C33": 246, "C44": 59.4, "C55": 72.2, "C66": 81.9}}, "ground_state": {"method": "r²SCAN", "program": "dft", "energy_above_hull_meV_per_atom": 9, "magnetic_order": "none"}, "notes_on_the_results": {"notes": ["The longitudinal e is largest in size along c, at +0.91 C/m². Of that, −0.28 comes from the electrons with the atoms held, and +1.19 from the atoms' shifts.", "A plate's most nearly longitudinal thickness vibration has a coupling k² of up to 2.2%, with the plate's normal along c. Along it, the static permittivity with the cell held is 17.0, and the stiffness against stretching is 246 GPa. A shear thickness vibration's k² is up to 4.7%, with the normal along (x, y, z) = (0.56, 0.00, 0.83).", "In a film that its substrate holds in the plane, the transverse coefficient e₃₁,f, which is the charge on its faces for a stretch in the plane, is up to 1.04 C/m² in size, with the film's normal along c. The harvesting figure e₃₁,f²/ε is up to 7.1 GPa, with the normal along c, where the film's relative permittivity is 17.4.", "In size, the largest longitudinal d is 6.1 pC/N, along c. The largest voltage coefficient g of a plate with electrodes on its faces, which is d over the free crystal's permittivity, both along its normal, is 37.8 mV m/N, along c. The largest shear coefficient of any cut is 10.2 pC/N in size, with the field along (x, y, z) = (0.53, 0.00, 0.85), and the shear in a plane that contains the field. The hydrostatic coefficient, which is the polarisation that an equal pressure on all sides gives, is 0.1 pC/N in size. For a field along the polar axis, in whichever sense gives the larger result, the least of the three principal strain coefficients is −5.9 pC/N."]}, "run_times": {"this_property": ["r²SCAN DFPT Γ-point phonons, permittivity and Born charges with their ground state (18 atoms, 48 k-points, 576-point k-mesh for the field's response in a reduced basis): 16 min on 16 vCPUs (Intel Xeon).", "r²SCAN single point with Berry-phase polarisation, 7 runs (18 atoms, 5×5×5 k-mesh): 53 to 86 s each on 4 vCPUs, summing to 7.5 min.", "Together these used 4.7 vCPU-hours."]}}